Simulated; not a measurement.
{"material": "amorphous Ga₃₀Sn₆Te₆₄", "family": "infrared chalcogenide glasses", "design": {"base": "Te", "second": "Ga", "second_percent": 30, "third": "Sn", "third_percent": 6, "fourth": null, "fourth_percent": 0}, "nominal_atomic_percent": {"Ga": 30.0, "Sn": 6.0, "Te": 64.0}, "method": "One cell of this glass, which learned potentials quenched from the melt and DFT then relaxed. One cell's values scatter about the glass's. The melts were cooled under a load, which was chosen to bring six trial glasses near their measured densities. So fast a quench leaves more disorder than a real glass has, and the composition may really crystallise or unmix. VASP then calculated the cells in r²SCAN+rVV10 at one k-point, without spin. A cell counts as relaxed if no force is over 0.15 eV/Å. A learned potential proposes how the ions follow a strain or a field, and directions in which it slides are pinned. That can leave one cell's modulus a fifth too high. The moduli are Voigt's averages, an upper bound. Neighbours are counted within 0.4 Å of the sum of their covalent radii but not across four-membered rings, and their means are over the atoms. The mean bond length averages each kind of bond's median. The formation energy is from the elements' crystals and molecules, whose runs had their own cutoff and k-meshes, with no correction. The electrons' responses are plain r²SCAN's. The spectrum is of independent electrons on a finer mesh, with the empty bands raised by HSE06's shift. Tauc's line is fitted where α is 100,000 to 400,000 per cm. The index is at 1550 nm, from that spectrum alone. The index leaves out the defects' absorption, below the Tauc gap or under 0.25 eV in r²SCAN. A nearly gapless cell's index can be a fifth from the others'.", "check_against_measurements": {"summary": "Against measurements on chalcogenide films and glasses, this method's mean error, and its root-mean-square error in a change, were: density 3% low and 4% (32 cases, and 1 with no value); Young's modulus 14% low and 20% (32 cases); index 7% high and 11% (18 cases); dielectric constant κ 4% high and 24% (8 cases, and 2 with no value); Tauc gap 22% low and 29% (27 cases). Over amorphous materials of all sorts, they were 1% high and 2% for 50 bond lengths, and 1% high and 13% for 53 coordination numbers. Between like materials the Tauc gap did no better than predicting no change. There were too few cases to judge dielectric constant κ. No formation energy or thermal conductivity was compared.", "properties": {"density": {"bar": "met", "least_change_taken_as_resolved": "10%"}, "Young's modulus": {"bar": "missed, with an error in a change of 20%, against a bar of 13% and 44% for predicting no change", "least_change_taken_as_resolved": "22%"}, "refractive index": {"bar": "missed, with an error in a change of 11%, against a bar of 3.5% and 22% for predicting no change", "least_change_taken_as_resolved": "13%"}, "mean bond length": {"bar": "missed, with an error in a change of 2.7% among films, against a bar of 2% and 22% for predicting no change", "least_change_taken_as_resolved": "4%"}, "mean coordination number": {"bar": "missed, with an error in a change of 13% (15% among films), against a bar of 10% and 69% for predicting no change", "least_change_taken_as_resolved": "17%"}}, "failed": {"Tauc gap, between like materials": "an error in a change of 29%, against a bar of 9% and 24% for predicting no change"}}, "atoms_in_the_cell": {"Ga": 30, "Sn": 6, "Te": 64}, "density_g_per_cm3": 5.475, "youngs_modulus_gpa": 26.501, "mean_coordination": 2.98, "mean_bond_length_angstrom": 2.72, "formation_energy_ev_per_atom": -0.243, "refractive_index": 3.682, "tauc_gap_ev": 0.788, "bulk_modulus_gpa": 20.774, "shear_modulus_gpa": 10.293, "electronic_dielectric_constant": 11.733, "hse06_gap_between_levels_at_gamma_ev": 0.937, "failures": [], "structure_from_the_learned_potential": {"cubic_cell_side_angstrom": 14.884, "positions_angstrom": {"Ga": [[9.118, 13.138, 14.086], [5.194, 2.251, 2.878], [9.413, 7.769, 3.324], [0.28, 8.018, 14.672], [0.767, 11.033, 2.249], [1.762, 10.06, 6.063], [11.979, 6.644, 0.924], [9.605, 0.321, 6.12], [11.251, 13.491, 10.644], [3.843, 8.316, 8.217], [3.043, 2.523, 9.28], [3.664, 14.04, 2.365], [6.225, 5.318, 4.198], [2.575, 14.27, 11.186], [14.793, 7.109, 7.972], [5.784, 4.89, 8.394], [4.415, 12.284, 8.771], [7.638, 4.988, 1.241], [7.496, 9.973, 12.558], [10.271, 1.913, 12.822], [5.023, 10.469, 5.935], [10.191, 12.474, 2.899], [0.165, 3.329, 6.977], [2.587, 1.849, 13.968], [9.354, 2.616, 9.192], [6.935, 13.577, 4.686], [3.56, 9.528, 14.222], [12.606, 10.271, 8.856], [11.253, 10.467, 11.964], [11.778, 0.76, 0.825]], "Sn": [[9.76, 5.373, 6.775], [3.605, 5.749, 0.726], [0.258, 3.758, 3.089], [12.34, 6.932, 10.96], [13.923, 14.518, 4.288], [6.479, 6.331, 12.076]], "Te": [[12.357, 7.993, 7.591], [1.128, 13.696, 2.132], [12.299, 3.125, 6.799], [14.272, 10.411, 0.129], [8.421, 2.578, 6.766], [4.683, 0.934, 0.64], [10.2, 4.608, 0.554], [1.374, 9.268, 8.567], [0.864, 5.637, 6.079], [4.211, 6.377, 9.915], [3.827, 4.398, 3.56], [9.164, 9.171, 5.543], [12.397, 13.223, 1.752], [5.957, 4.205, 14.371], [7.624, 3.228, 3.284], [3.082, 9.62, 2.08], [13.46, 6.212, 13.763], [13.764, 13.748, 10.149], [10.799, 8.906, 1.367], [4.293, 3.196, 7.195], [13.828, 12.342, 7.759], [2.775, 11.724, 10.721], [4.024, 2.802, 11.747], [7.357, 3.926, 10.277], [12.674, 2.045, 3.023], [4.894, 11.855, 1.494], [1.933, 0.239, 8.803], [12.073, 0.292, 6.976], [10.216, 11.25, 9.601], [4.738, 0.205, 4.588], [6.054, 8.586, 14.167], [3.695, 8.194, 5.533], [1.438, 3.915, 0.073], [11.707, 3.74, 9.478], [3.159, 12.33, 6.354], [6.614, 11.059, 4.009], [3.6, 12.057, 13.802], [6.928, 6.386, 6.507], [6.055, 14.369, 8.934], [5.081, 0.222, 11.714], [9.015, 14.779, 3.584], [1.148, 1.609, 5.339], [9.106, 0.798, 0.061], [1.096, 7.161, 2.177], [13.302, 6.371, 3.199], [13.637, 9.627, 11.259], [9.787, 8.607, 13.201], [8.298, 8.317, 10.637], [5.889, 10.057, 8.412], [11.003, 11.138, 4.985], [6.919, 7.232, 2.494], [0.191, 5.89, 10.317], [2.278, 7.689, 13.023], [9.325, 0.48, 10.753], [14.587, 10.314, 4.575], [12.763, 1.669, 13.464], [11.592, 12.753, 13.194], [9.661, 4.524, 12.657], [8.495, 11.593, 1.159], [1.079, 14.817, 13.199], [0.458, 3.041, 9.615], [7.518, 12.481, 12.108], [10.458, 5.397, 3.919], [8.034, 13.239, 7.068]]}}, "structure_relaxed_by_dft": {"cubic_cell_side_angstrom": 14.929, "positions_angstrom": {"Ga": [[9.233, 13.178, 14.078], [5.253, 2.257, 2.901], [9.343, 7.856, 3.27], [0.294, 8.027, 14.689], [0.756, 11.114, 2.199], [1.736, 10.077, 6.038], [12.001, 6.681, 0.931], [9.645, 0.272, 6.152], [11.302, 13.528, 10.672], [3.823, 8.27, 8.189], [3.016, 2.569, 9.377], [3.651, 14.147, 2.457], [6.224, 5.299, 4.277], [2.533, 14.386, 11.209], [14.815, 7.125, 7.976], [5.791, 4.939, 8.461], [4.477, 12.222, 8.902], [7.648, 4.989, 1.268], [7.608, 9.965, 12.571], [10.281, 1.965, 12.859], [4.984, 10.498, 5.901], [10.29, 12.544, 2.826], [0.173, 3.363, 7.02], [2.546, 1.798, 14.065], [9.343, 2.64, 9.226], [7.004, 13.619, 4.671], [3.681, 9.421, 14.225], [12.634, 10.303, 8.874], [11.337, 10.523, 12.035], [11.82, 0.8, 0.789]], "Sn": [[9.699, 5.327, 6.869], [3.597, 5.668, 0.784], [0.189, 3.77, 3.142], [12.313, 6.984, 10.897], [13.87, 14.657, 4.275], [6.63, 6.312, 12.147]], "Te": [[12.351, 7.978, 7.637], [1.141, 13.769, 2.167], [12.34, 3.131, 6.881], [14.405, 10.481, 0.021], [8.425, 2.515, 6.793], [4.687, 0.915, 0.684], [10.212, 4.648, 0.588], [1.364, 9.293, 8.535], [0.902, 5.664, 6.122], [4.272, 6.447, 9.999], [3.827, 4.351, 3.623], [8.976, 9.478, 5.383], [12.492, 13.316, 1.699], [5.966, 4.194, 14.453], [7.668, 3.258, 3.34], [3.052, 9.663, 2.029], [13.45, 6.303, 13.777], [13.818, 13.787, 10.116], [10.845, 8.963, 1.362], [4.306, 3.225, 7.281], [13.872, 12.358, 7.74], [2.733, 11.732, 10.931], [3.992, 2.775, 11.881], [7.329, 3.879, 10.333], [12.586, 2.135, 3.014], [4.841, 11.914, 1.663], [1.961, 0.255, 8.807], [12.157, 0.315, 6.973], [10.267, 11.262, 9.664], [4.81, 0.207, 4.664], [6.205, 8.592, 14.261], [3.676, 8.211, 5.487], [1.386, 3.85, 0.175], [11.68, 3.783, 9.563], [3.149, 12.343, 6.486], [6.624, 11.041, 3.863], [3.979, 11.886, 13.465], [6.923, 6.434, 6.555], [6.097, 14.332, 9.0], [5.086, 0.219, 11.734], [9.09, 14.817, 3.591], [1.108, 1.615, 5.38], [9.151, 0.782, 0.036], [1.08, 7.151, 2.168], [13.327, 6.437, 3.214], [13.695, 9.653, 11.246], [9.887, 8.647, 13.286], [8.437, 8.265, 10.656], [5.9, 10.017, 8.354], [11.081, 11.183, 4.918], [6.849, 7.215, 2.53], [0.17, 5.919, 10.338], [2.312, 7.616, 13.063], [9.369, 0.498, 10.774], [14.621, 10.342, 4.516], [12.772, 1.811, 13.505], [11.72, 12.837, 13.215], [9.63, 4.585, 12.732], [8.541, 11.68, 1.129], [1.073, 14.799, 13.265], [0.428, 3.122, 9.684], [7.652, 12.486, 12.107], [10.426, 5.553, 4.018], [8.038, 13.204, 7.052]]}}, "run_times": ["melt and quench on a learned NEP in LAMMPS, and an anneal on PET-MAD-S 1.6, 6 runs (100 atoms): 936 to 1,015 s each on 4 vCPUs (AMD EPYC).", "r²SCAN+rVV10 relaxation in VASP, 6 runs (100 atoms): 680 to 2,081 s each on 16 vCPUs (AMD EPYC).", "r²SCAN response to a field in VASP, with no result, 3 runs: 133 to 152 s each on 16 vCPUs (AMD EPYC).", "r²SCAN+rVV10 elastic constants in VASP, 6 runs (100 atoms): 993 to 2,296 s each on 16 vCPUs (AMD EPYC, Intel Xeon).", "HSE06 levels in VASP, 4 runs (100 atoms): 196 to 372 s each on 16 vCPUs (AMD EPYC, Intel Xeon).", "r²SCAN optical spectrum in VASP, 4 runs (100 atoms): 503 to 1,000 s each on 16 vCPUs (AMD EPYC, Intel Xeon).", "r²SCAN response to a field in VASP (100 atoms): 3,229 s on 16 vCPUs (AMD EPYC).", "r²SCAN+rVV10 force constants in VASP (100 atoms): 733 s on 16 vCPUs (AMD EPYC)."]}